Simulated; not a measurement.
{"formula": "Sc2NiIr3Si4", "space_group": "P-4m2", "property": "optical response and colour of a metal", "method": {"name": "r²SCAN", "program": "dft", "known_error": "In our tests on 21 metals, its reflectance near 633 nm missed the measured one by 4 percentage points in the median, but by 19 to 28 in copper, TiN and AuAl₂, and in an earlier test by 38 in VN."}, "notes": ["The spectrum is that of independent particles, without local fields or spin–orbit coupling. The free electrons' damping isn't calculated, but taken as 0.1 eV. The transitions between bands are smeared by 0.1 eV, and their lifetimes, which would smooth peaks and dips, are left out.", "A reflectance is a flat surface's at normal incidence, and the colour is that of its mirror reflection in daylight. They and ε are means over polarisations. The film is free-standing and has that mean ε, and the sunlight is AM1.5G. The sphere is far smaller than the wavelength, and a value for a range is a mean over photon energy.", "The lowest plasmon is taken as the first energy at which ε₁ rises through zero with an ε₂ under 2, or under 5 if that zero is sharp. The strongest peak of energy loss can lie far higher. Over 8 eV ε₁ often grazes zero, so the plasmon can be many eV wide, and another zero could have counted. Its energy hasn't been tested against measurement."], "structure": {"cell": {"a": 3.875, "c": 10.192}, "sites": [["Sc", "2g", 0, 0.5, 0.2442], ["Ni", "1a", 0, 0, 0], ["Ir", "1b", 0.5, 0.5, 0], ["Ir", "2g", 0, 0.5, 0.638], ["Si", "1c", 0.5, 0.5, 0.5], ["Si", "1d", 0, 0, 0.5], ["Si", "2g", 0, 0.5, 0.867]], "relaxed_in": "r²SCAN", "starting_structure": "a calculated one from the Alexandria database"}, "values": {"unscreened_plasma_energy_of_free_electrons_eV": 3.87, "least_unscreened_plasma_energy_over_polarisations_eV": 2.48, "polarisation_of_plasmon_and_onset": "across c", "lowest_plasmon_eV": 20.45, "interband_onset_eV": null, "reflectance_percent": {"450 nm": 43, "550 nm": 46, "633 nm": 56, "650 nm": 57}, "permittivity_at_633_nm": {"ε1": -5.2, "ε2": 13}, "interband_ε2": {"0.5 eV": 68, "0.75 eV": 68, "1 eV": 40, "1.25 eV": 33, "1.5 eV": 25, "2 eV": 12, "3 eV": 12, "5 eV": 7.4}, "plasmonic_quality_−ε1/ε2_at_633_nm": 0.4, "colour_CIELAB": {"L*": 75, "a*": 6, "b*": 5, "C*": 8}, "sunlight_absorbed_by_an_opaque_piece_percent": 41, "daylight_through_a_10_nm_film_percent": 35, "width_of_hyperbolic_range_eV": 0.0, "absorption_of_a_small_sphere_in_water_um2_per_um3": {"400 to 700 nm": 19, "700 to 1350 nm": 5.4}, "mean_interband_ε2_from_800_to_2500_nm": 47}, "ground_state": {"method": "r²SCAN", "program": "dft", "energy_above_hull_meV_per_atom": 46, "magnetic_order": "none"}, "notes_on_the_results": {"notes": ["The free electrons' plasma energy is 3.87 eV (4.4 across c and 2.5 along c). The plasmon is given for light polarised across c, where the crystal conducts best. That polarisation's ε₁ first rises through zero at 2.08 eV, but with an ε₂ of 13 that is too damped to count as a plasmon. The lowest zero that is sharp, or has little loss, is the plasmon at 20.45 eV.", "Up to 8 eV, the mean ε₂ of the transitions between bands has a local peak of 81 at 0.6 eV. For light polarised across c, the ε₂ of the transitions between bands is already over 1 at 0.3 eV, the lowest energy that is looked at, so no onset is given. A clear window, in which it stays under 1 just above the plasmon, is looked for only where the plasmon lies under 5 eV.", "At 633 nm, by axis, ε is −1.4 + 13i across c and −13 + 13i along c. Depending on the polarisation, it reflects 49% across c and 71% along c, a contrast of 22 points.", "The absorption of a small sphere of it in water has no strong, clear peak between 0.5 and 5 eV, but rises to 58 μm² per μm³ by 5 eV. The sphere's plasmon needs ε₁ near −3.5 and a small ε₂.", "From 3.97 eV to 5.31 eV, ε₁ is negative for one polarisation and positive for another, and that is the widest of several such stretches. But to count as hyperbolic it has to be larger in size than ε₂ in both, and no such range is 0.05 eV wide. Within that stretch it comes nearest at 4.36 eV, where ε is 2.2 + 8.4i across c and −2.8 + 11i along c."]}, "run_times": {"this_property": ["r²SCAN single point with independent-particle optics (10 atoms, 384 k-points, 192-point k-mesh for the optics, 133 bands, k·p interpolation between the k-points): 89 s on 4 vCPUs (AMD EPYC)."]}}